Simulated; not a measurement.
{"fragment": "Hf(HCl)Cp2(NH)", "formula": "HfC10H12NCl", "abbreviations": {"Cp": "cyclopentadienyl, C5H5"}, "face": "HfN(100)", "about": "Part of a network of reactions for the thermal atomic layer deposition of HfN on itself. The slab was cut from the crystal at rev-vdW-DF2's lattice (a = 4.529 Å), and is 6.9 Å thick, with its lowest 50% of atoms held and Hf and N outermost. In rev-vdW-DF2 it had the lowest surface energy of 6 endings with the film's own formula, of 6 low-index faces that aren't polar, each in its smallest cell. In rev-vdW-DF2's tests of this slab with Cl, CO and an adatom, a finer k-mesh than the energies' moved an energy of adsorption by up to 0.02 eV (1.1%), a wider cell (where the site was the same) by 0.01 eV (0.6%), and more held layers by 0.07 eV (3.0%), where the percentages are of those energies' mean size. Its low work function can bring the program's warning of density in the vacuum, but 7.5 Å more vacuum moved the energies of NH₃, NH₂ and Br by at most 0.001 eV (0.1% of their binding). Vibrations are taken on a rigid slab, so by the reduced mass the stretch of a bond to one of its N, other than H's, can be a quarter or more too low.", "method": "Plane-wave PAW DFT. rev-vdW-DF2 made the structures and vibrations, from starts that learned potentials proposed, and r²SCAN+rVV10, optB88-vdW and RPBE are single points on those structures. optB88-vdW is close kin to rev-vdW-DF2, so their agreement shows little, and RPBE has no dispersion, so it binds large fragments too weakly. A star marks what is adsorbed. Each fragment is alone in its cell on a clean face, where a film that grows is crowded and rough. Energies are electronic, with no zero-point energy unless they say so. The slab is Hf60N60, with its lowest 60 atoms held, in a cell of 1.54 nm² by 27.5 Å, with a dipole correction. Its k-mesh is 2×2 shifted for structures and 3×3 shifted for energies, which are extrapolated from a Gaussian smearing of 0.2 eV. Each energy had a search for lower electronic states. rev-vdW-DF2's also tested for a magnet, and the other methods have spin only where it found one. Free molecules and solids were relaxed in rev-vdW-DF2 too, in cells and meshes of their own, and each method has one cutoff for them and the slab. Atoms count as bonded within 1.22 times the sum of their covalent radii plus 0.1 Å, and hollows of different stacking aren't told apart. Wavenumbers are with the slab held still, so by the reduced mass the stretch of a bond to one of its atoms is too low, by up to about half where that atom is much the lighter.", "search": "The learned potential PET-MAD relaxed 112 starts, which were made by docking it at random sites. It then tried 96 changes to the lowest. Another learned potential relaxed 144 more starts. DFT relaxed 4 of the proposed structures.", "known_errors": ["Against 9 binding energies of H, O and small molecules on Ru, Rh and Ir, derived from measurements, the mean absolute error was 0.33 eV (29% of the mean size) in rev-vdW-DF2, 0.49 (43%) in r²SCAN+rVV10, 0.33 (29%) in optB88-vdW and 0.29 (25%) in RPBE. In rev-vdW-DF2, all of them were too strong. RPBE's error is mostly that of NH₃ and two alkanes, which it binds too weakly or not at all. In rev-vdW-DF2, 7 differences between them of over 0.2 eV (0.61 on average) were 25% off, and 100% had the right sign. So rev-vdW-DF2 missed our pass mark (0.2 eV and 25%, with differences under 50% off and 85% right in sign). Trends between faces are barely tested. No measured case had a halogen, a precursor or a large ligand, or was on Mo or a compound.", "In all 26 whole reactions that were checked against tabulated enthalpies (of metal halides, carbonyls and RuO₄), all four methods put the way from the gaseous precursor to the film too far uphill, by a mean 1.6 to 1.9 eV a molecule (47% to 57% of the mean size). Their spread doesn't show this error, and how it's shared among the steps is unknown.", "A random 75 early fragments were searched again, about three times as hard and from another seed. In rev-vdW-DF2 that found a state over 0.1 eV lower (3% of a mean formation energy) in 6 of them, by at most 0.8 eV. The larger ones among them had had about 50 to 65 starts on PET-MAD, where later ones have 112."], "first_starts_that_became_something_else_on_PET-MAD": {"Hf(NH2)Cp2Cl*": 43, "HfCp2(NH)Cl* + H*": 30, "Hf(CpH)Cp(NH)Cl*": 8, "Hf(NH2)Cp2* + Cl*": 7, "others": 16}, "outcome": "No minimum was found in which it stays whole. In rev-vdW-DF2 the lowest of its starts relaxed to HfH(cyclo[CCHCHCHCH])Cp(NH)Cl* + H*.", "run_times": ["a search for a fragment's poses with the learned potential PET-MAD (145 atoms): 2,312 s on 16 vCPUs (Intel Xeon).", "relaxations with a learned potential, and not DFT (145 atoms): 54 s on one shared H100.", "rev-vdW-DF2 relaxation of a slab, 5 runs (120 to 145 atoms): 125 to 5,218 s each on 16 vCPUs (AMD EPYC, Intel Xeon).", "a run of the DFT code that needed more memory (120 atoms): 345 s on 16 vCPUs (AMD EPYC).", "rev-vdW-DF2 single point on a slab, with a search for lower electronic states (120 atoms): 1,102 s on 32 vCPUs (Intel Xeon).", "r²SCAN+rVV10 single point on a slab, with a search for lower electronic states (120 atoms): 994 s on 16 vCPUs (Intel Xeon).", "optB88-vdW single point on a slab, with a search for lower electronic states (120 atoms): 323 s on 16 vCPUs (Intel Xeon).", "RPBE single point on a slab, with a search for lower electronic states (120 atoms): 226 s on 16 vCPUs (Intel Xeon).", "rev-vdW-DF2 single point on a slab, with a search for lower electronic states (120 atoms): 122 s on 16 vCPUs (AMD EPYC)."]}